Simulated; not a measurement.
{"formula": "K4UNb3O12", "space_group": "Im-3m", "property": "relaxed structure and formation energy", "method": {"name": "r²SCAN+U (U = 1 eV on uranium)", "program": "dft", "known_error": "On oxides and halides of Ce and uranium in our tests, it missed measured formation enthalpies by 0.04 eV per atom on average."}, "notes": ["A learned potential took the relaxation's first steps, and DFT finished it. No distortion of lower symmetry was looked for, except any that an order of spins or orbitals brings, so the crystal may be unstable against one.", "The values with spin–orbit coupling rest on a further run, with no atom moved and the spins started along c. All the others leave it out.", "The hull is built from a list of measured and predicted phases of these elements, in the same method. Most of those were relaxed by a learned potential and then loosely by DFT, which in a few left the potential's cell as it was.", "The energies of the metals with a U, and of O₂, F₂ and Cl₂, each have a shift that is fitted to measured formation enthalpies.", "A label such as O1 counts that element's sites, in the structure's order.", "The formation energy is relative to bcc K, uranium's fitted energy, bcc Nb and O₂'s fitted energy.", "Our list of phases has no other structure of this formula, so none was compared.", "The moments on uranium are the spins alone, without the orbital moment, which opposes the spin and is usually as large or larger. The real moments on uranium, and their order, may be quite different, or they may vanish.", "Uranium has no stable isotope, so this crystal is radioactive.", "The formation energy isn't corrected for spin–orbit coupling.", "In our tests on UO₂, CeO₂ and CeF₃, the gap in r²SCAN+U was about 1 to 3 eV too narrow (against the measured gaps in Chen and Kaltsoyannis, J. Phys. Chem. C 126, 11426, 2022; Lukens et al., Chemical Science, 2023; and Itoh et al., Journal of Luminescence, 2009).", "With spin–orbit coupling a gap in r²SCAN+U is usually too narrow, so it needn't be nearer the real one than the gap without.", "r²SCAN+U can choose the wrong magnetic order, or give one to a crystal that really has none."], "caution": "Some of these results are doubtful; see the notes after them.", "structure": {"cell": {"a": 8.155}, "sites": [["K", "8c", 0.25, 0.25, 0.25], ["U", "2a", 0, 0, 0], ["Nb", "6b", 0, 0.5, 0.5], ["O", "12d", 0.25, 0, 0.5], ["O", "12e", 0.2604, 0, 0]], "relaxed_in": "r²SCAN+U (U = 1 eV on uranium)", "before_relaxation": {"source": "a calculated one from the Alexandria database", "space_group": "Im-3m", "cell": {"a": 8.251}, "sites": [["K", "8c", 0.25, 0.25, 0.25], ["U", "2a", 0, 0, 0], ["Nb", "6b", 0, 0.5, 0.5], ["O", "12d", 0.25, 0, 0.5], ["O", "12e", 0.2574, 0, 0]]}}, "values": {"formation_energy_eV_per_atom": -2.911, "energy_above_hull_meV_per_atom": 33, "band_gap_eV": 1.66, "density_g_per_cm3": 5.3, "volume_Å3_per_atom": 13.56, "magnetic_order": "antiferromagnetic", "kind_of_order_is_decided_in_this_method": true, "net_moment_μB_per_formula_unit": 0.0, "band_gap_with_spin_orbit_eV": 1.46, "dimensions_of_bonding": 3, "is_polar": false, "nearest_neighbours_Å": {"Nb–O": 1.95, "U–O": 2.12, "K–O": 2.88}, "neighbours": {"K": "12 O at 2.88 Å [KO₁₂ cuboctahedron]", "U": "6 O at 2.12 Å [UO₆ octahedron]", "Nb": "6 O (2 at 1.95 and 4 at 2.04 Å) [NbO₆ octahedron]", "O1": "2 Nb at 2.04 Å (180° apart) and 4 K at 2.88 Å", "O2": "1 Nb at 1.95 Å, 1 U at 2.12 Å and 4 K at 2.88 Å"}, "shortest_distances_of_other_pairs_Å": {"K–U": 3.53, "K–Nb": 3.53}, "lowest_mixture_of_other_formulas": [{"formula": "KNbO3", "space_group": "R3m", "share_of_atoms": 0.75, "formation_energy_eV_per_atom": -2.866, "structure_is_from": "the Materials Project"}, {"formula": "KUO3", "space_group": "Pm-3m", "share_of_atoms": 0.25, "formation_energy_eV_per_atom": -3.177, "structure_is_from": "the Materials Project"}], "energy_above_that_mixture_meV_per_atom": 33}, "notes_on_the_results": {"notes": ["Through its 6 O, U shares corners with 6 Nb. Through its 6 O, Nb shares corners with 2 U and 4 Nb (Nb–O–Nb 180°). That count leaves out K.", "The spins lie 7.1 Å or more apart and hardly couple, so they would be paramagnetic at all but the lowest temperatures.", "Occupations of the f shells' natural orbitals, out of 1 for each spin, with U = 1 eV on uranium: U, majority 1.00, 0.22 × 3, 0.08 × 3 and minority 0.17 × 3, 0.08 × 3, 0.00. These 5f orbitals are found without spin–orbit coupling, which would mix them, so the real states are combinations of them.", "The electrons with a U may settle in several states, and this is the lowest that a search found in this cell.", "Whether the band gap is direct is left open, since the calculated cell, of 40 atoms, is nearly 8 copies of a smaller one, whose bands it folds together.", "Its band edges weren't searched for again with spin–orbit coupling, so its gap with that may be too wide."]}, "run_times": {"relaxation_and_ground_state": ["The learned potential PET-OMat, first guess at the structure, which DFT may not use (20 atoms): 11 s on 4 vCPUs (AMD EPYC).", "r²SCAN+U single point, 10 runs: from 5 s (20 atoms, 3×3×3 k-mesh, light settings) to 49 s (40 atoms, 16 k-points, spin-polarised, light settings) on 4 vCPUs (Intel Xeon), summing to 5.4 min.", "r²SCAN+U single point (40 atoms, 108 k-points, spin-polarised): 66 s on 16 vCPUs (Intel Xeon).", "r²SCAN+U search for the lowest filling of the orbitals, 2 runs (spin-polarised, light settings): 18 s (40 atoms, 4 k-points) and 2.3 min (20 atoms, 2×2×2 k-mesh) on 4 vCPUs (Intel Xeon).", "r²SCAN+U relaxation (20 atoms, 32 k-points, spin-polarised, 5 steps): 1.9 min on 4 vCPUs (Intel Xeon).", "r²SCAN+U single point with band energies, 3 runs (40 atoms, spin-polarised): from 60 s (16 k-points, bands at 11 k-points) to 2.4 min (108 k-points, bands at 46 k-points) on 16 vCPUs (Intel Xeon), summing to 4.5 min.", "r²SCAN+U+SOC single point with band energies (40 atoms, 16 k-points, bands at 11 k-points): 8.9 min on 16 vCPUs (Intel Xeon).", "Together these used 4.5 vCPU-hours."]}}